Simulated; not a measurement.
{"formula": "In3SbTe6", "space_group": "P2_1/m", "property": "effective masses", "method": {"name": "r²SCAN+rVV10 without spin–orbit coupling or phonons, as the bare bands' conductivity masses, averaged over each edge's carriers at 300 K", "program": "The DFT code and BoltzTraP2 26.3.1"}, "notes": ["A carrier's mass is the harmonic mean over directions.", "The distance to the next band is the least at one k-point, among the states within 0.1 eV of the edge.", "Spin–orbit coupling on its heavy atoms can change the masses markedly.", "Coordinates of k are in the reciprocal axes of the conventional cell.", "The remaining notes are on the crystal's structure and ground state.", "Without spin–orbit coupling, a narrow gap in r²SCAN+rVV10 of a compound of Sb, Te, Hg or Tl can be too wide as well as too narrow."], "caution": "Some of these results are doubtful; see the notes after them.", "values": {"electron_mass_mₑ": 0.24, "electron_masses_by_direction_mₑ": {"at 10° from a": 0.18, "along b": 0.22, "at 10° from the normal to the ab plane": 0.42}, "electron_density_of_states_mass_mₑ": 0.36, "effective_density_of_conduction_states_at_300_K_per_cm3": 5.4e+18, "conduction_bottom_at": "near k = (0.21, 0, −0.17)", "distance_to_the_next_conduction_band_eV": 0.02, "hole_mass_mₑ": 0.5, "hole_masses_by_direction_mₑ": {"along b": 0.32, "at 14° from the normal to the bc plane": 0.46, "at 14° from c": 1.6}, "hole_density_of_states_mass_mₑ": 1.3, "effective_density_of_valence_states_at_300_K_per_cm3": 3.6e+19, "valence_top_at": "near k = (0.15, 0.2, −0.21)", "distance_to_the_next_valence_band_eV": 0.32}, "structure": {"cell": {"a": 12.422, "b": 4.244, "c": 13.795, "beta": 116.33}, "sites": [["In", "2e", 0.0481, 0.25, 0.3363], ["In", "2e", 0.2968, 0.25, 0.0621], ["In", "2e", 0.649, 0.25, 0.6885], ["Sb", "2e", 0.2598, 0.25, 0.7575], ["Te", "2e", 0.0604, 0.25, 0.8132], ["Te", "2e", 0.2974, 0.25, 0.4362], ["Te", "2e", 0.4969, 0.25, 0.2756], ["Te", "2e", 0.6335, 0.25, 0.0516], ["Te", "2e", 0.8449, 0.25, 0.897], ["Te", "2e", 0.8662, 0.25, 0.4078]], "relaxed_in": "r²SCAN+rVV10", "starting_structure": "a calculated one from the Alexandria database"}, "ground_state": {"method": "r²SCAN+rVV10", "program": "dft", "energy_above_hull_meV_per_atom": 62, "magnetic_order": "none"}, "notes_on_the_results": {"notes": ["The gap of these bands, 0.17 eV, is well under HSE06's with spin–orbit coupling, 0.35, so a light band's mass is probably too light.", "The remaining notes are on the crystal's structure and ground state.", "The ground state's band edges weren't searched for again with spin–orbit coupling, so its gap with that may be too wide."], "on_the_method": {"known_error": "These bands' gap is far from HSE06's, which our tests don't cover, and a light band's mass can then be off by a factor of two or more."}}, "run_times": {"this_property": ["r²SCAN+rVV10 single point with band energies, 7 runs (20 atoms, 40 k-points): from 13 s (bands at 1 k-point) to 86 s (bands at 320 k-points) on 16 vCPUs (AMD EPYC), summing to 5.8 min.", "BoltzTraP2, band interpolation and Boltzmann transport (20 atoms, 7 bands, 692 irreducible k-points): 16 s on 4 vCPUs (AMD EPYC).", "Together these used 94 vCPU-minutes."]}}